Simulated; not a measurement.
{"what": "The passage of one Sn atom through graphene with a six-atom hole (one ring) whose 6 rim atoms are replaced by N.", "series": ["Metals through graphene with a six-atom hole (one ring) whose 6 rim atoms are replaced by N (the metal changes)", "Sn through openings in graphene (the opening changes)"], "method": "Plane-wave PAW DFT in our DFT code, with a smooth cutoff about 510 eV, Gaussian smearing of 0.05 eV, a dipole correction and a search for lower electronic states at each minimum and top. Structures, and every value that names no other method, are from r²SCAN+rVV10 on a shifted 2×2 k-mesh, at its own lattice constant. The values of HSE06+rVV10, rev-vdW-DF2, RPBE are single points at those structures, and not their own minima or saddles. HSE06's rVV10 has our DFT code's own fitted damping. RPBE has no dispersion. Each value under energies includes the change that r²SCAN+rVV10 gave on a shifted 4×4 k-mesh. The periodic cell is neutral, with one guest, and the sheet free-standing, with no substrate, metal film or field. Energies are static, with no zero-point or thermal terms, and with collinear spin and no spin–orbit coupling.", "search": "The learned potential PET-MAD-S 1.6 proposed the structures: it dropped the atom on up to ten spots of each face (or of one, where they're alike) and put it at 16 random places in the sheet, all within 3.4 Å of the defect's middle. The minima and tops given here were then relaxed in r²SCAN+rVV10, with every atom free and the cell fixed, the tops by a climbing elastic band. The atom was also dropped into the widest channel in r²SCAN+rVV10 itself. The path is the lowest over all those hops, which may be joined through copies by symmetry. Hops that looked far lower than the highest weren't climbed. No path was tried on which the atom stays behind in place of one of the sheet's, so a lower route may exist.", "lab_check": "The barriers are unchecked, as we found no measured one for a metal's passage through a known opening. Against related measurements, mostly on supported sheets or bulk crystals, r²SCAN+rVV10 missed two of our marks. Taking a top under the free atom's energy plus 0.3 eV as passable, it gave 4 of 5 reported outcomes (3 of them inferred with DFT's help), but not the only one that was blocked, Au at bilayer silica. For K on graphene it gave a binding 46% (0.46 eV) stronger, and a height just over 7% lower, than those on graphite, against marks of 25% and 7%. It met our marks on 6 bond lengths in graphene's holes (1.2% off on average; 4 are EXAFS fits of N-doped carbon powders) and on adatoms' sites and magnetism (5 of 6 right, but not Co's site).", "known_errors": "The search can miss a lower path or minimum. A second one, with other random starts and twice the effort, moved 5 of 58 random cases' barriers by over 0.1 eV: one down by 0.4 eV (53%), and four up by 8 to 14%. Another learned potential led DFT to a barrier over 0.1 eV lower in 2 of 27 (by 4 to 5%), and to such a deeper minimum in 1 of 28 (by 7% of its binding). Cells about twice as large moved 10 barriers by 0.05 eV on average (1.5% of their mean, but 45% of the smallest), and their binding energies by up to 7%, though the cases that depend most on the k-mesh weren't among them. In 4 cases VASP, on the same structures, differed by up to 0.02 eV in the barrier (at most 8%) and up to 0.13 eV in the binding energy (29% of that one).", "definitions": "A minimum counts if the guest has pulled none of the sheet's atoms from its place and lies within 4.2 Å of the defect's axis, or else only where no other was found. A landing is the lowest such one that an atom dropped from that side relaxed into, which can lie within the sheet, or at which the proposed paths stopped at over 0.5 Å from the middle on that side, if the way from there has the same top. A barrier is the path's top over that landing, so it leaves out the energy to get away again afterwards. The binding energy is the free atom's and the empty sheet's, less that of the deepest minimum that counts, which needn't lie on the path. A height is over the sheet's middle plane, as that lies about the atom. The solid metal is β-Sn.", "empty_sheet": {"cell": "C60N6", "unstrained_lattice_constant_A": 2.455, "faces_are_alike": true, "widest_straight_channel_radius_to_the_nuclei_A": 2.84, "buckling_A": 0.01, "cell_moment_muB": {"r²SCAN+rVV10": 0.0, "HSE06+rVV10": 0.0, "rev-vdW-DF2": 0.0, "RPBE": 0.0}, "work_function_of_the_upper_face_eV": 4.77, "about": "This is the lowest form that was found from starts near the plain cut. One whose atoms have hopped to other sites could be lower.", "largest_move_as_the_opening_relaxed_A": 0.07}, "free_atom_moment_muB": {"r²SCAN+rVV10": 2.0, "HSE06+rVV10": 2.0, "rev-vdW-DF2": 2.0, "RPBE": 2.0}, "outcome": "From above the atom relaxes as far as it does from below, so no barrier was found on the way in. What holds it back is the depth of its minimum. In r²SCAN+rVV10 the opening holds the atom 4.2 eV more tightly than the perfect sheet does, so getting away costs more than passing.", "energies": {"barrier_from_above_eV": {"r²SCAN+rVV10": 0.0}, "binding_energy_eV": {"r²SCAN+rVV10": 4.62, "HSE06+rVV10": 4.51, "rev-vdW-DF2": 4.74, "RPBE": 3.85}, "deepest_minimum_over_the_solid_metal_eV": {"r²SCAN+rVV10": -1.23}, "deepest_minimum_over_an_adatom_on_the_perfect_sheet_eV": {"r²SCAN+rVV10": -4.16, "HSE06+rVV10": -4.05, "rev-vdW-DF2": -4.27, "RPBE": -3.87}}, "agreement": {"binding_energy": "The 4 functionals span 0.89 eV (19% of r²SCAN+rVV10's value), and agree on the sign."}, "landing_from_above": {"height_A": 0.0, "nearest_neighbours_A": {"N": [2.3, 2.3]}, "guest_hirshfeld_moment_muB": 0.0, "guest_bader_charge_e": 1.16, "largest_move_of_a_sheet_atom_A": 0.05, "cell_moment_muB": {"r²SCAN+rVV10": 0.0, "HSE06+rVV10": 0.0, "rev-vdW-DF2": 0.0, "RPBE": 0.0}, "work_function_of_the_upper_face_eV": 4.15}, "structures": {"about": "Cartesian positions in Å, from r²SCAN+rVV10, of the guest and of 24 of the sheet's atoms about its way.", "cell": [[14.728, 0.0, 0.0], [-7.364, 12.755, 0.0], [0.0, 0.0, 14.0]], "empty": ["C -1.16 3.50 0.00", "N 0.00 2.84 0.00", "C -1.22 4.94 0.00", "C 2.45 -2.76 0.00", "N 2.46 -1.42 0.00", "N 2.46 1.42 -0.01", "C 3.62 0.74 -0.01", "C 1.16 3.50 -0.01", "C 2.45 2.76 -0.01", "C 1.22 4.94 0.00", "C 3.62 -0.74 -0.01", "C 4.89 -1.41 -0.01", "C 4.89 1.41 -0.01", "C 3.67 3.53 -0.01", "C -3.62 0.74 0.01", "C -2.45 -2.76 0.01", "C -1.16 -3.50 0.01", "C -3.62 -0.74 0.01", "N -2.46 -1.42 0.01", "N -2.46 1.42 0.00", "C -3.66 3.53 0.00", "C -2.45 2.76 0.00", "N 0.00 -2.84 0.00", "C 1.16 -3.50 0.00"], "landing_from_above": ["Sn 0.30 0.52 0.00", "C -1.18 3.49 0.00", "N 0.02 2.81 0.00", "C -1.22 4.92 -0.01", "C 2.44 -2.76 0.01", "N 2.45 -1.41 0.00", "N 2.42 1.42 0.00", "C 3.62 0.72 0.00", "C 1.21 3.52 -0.01", "C 2.44 2.81 0.00", "C 1.23 4.94 -0.02", "C 3.63 -0.73 0.00", "C 4.89 -1.41 0.00", "C 4.87 1.40 0.01", "C 3.66 3.53 0.00", "C -3.61 0.74 0.00", "C -2.45 -2.76 -0.01", "C -1.17 -3.50 0.00", "C -3.62 -0.74 -0.01", "N -2.46 -1.42 0.00", "N -2.45 1.42 0.00", "C -3.67 3.53 0.02", "C -2.45 2.78 0.01", "N 0.00 -2.84 0.00", "C 1.17 -3.50 0.01"]}, "run_times": ["relaxation with r²SCAN+rVV10 in our DFT code (2 atoms): 4 s on 8 vCPUs (AMD EPYC).", "starting structures, relaxed by the learned potential PET-MAD-S 1.6 (66 atoms): 56 s on 4 vCPUs (AMD EPYC).", "r²SCAN+rVV10 relaxations in our DFT code, with searches for lower electronic states, 9 runs (66 to 67 atoms): 69 to 409 s each on 16 vCPUs (AMD EPYC).", "a search for resting places and paths, by the learned potential PET-MAD-S 1.6 (67 atoms): 112 s on 8 vCPUs (AMD EPYC).", "single points in our DFT code, with searches for lower electronic states, by r²SCAN+rVV10, rev-vdW-DF2, RPBE, 3 runs (1 to 67 atoms): 186 to 397 s each on 16 vCPUs (AMD EPYC, Intel Xeon).", "HSE06+rVV10 single point in our DFT code, started from r²SCAN+rVV10's, with searches for lower electronic states, 3 runs (1 to 67 atoms): 26 to 32 s each on one H200.", "r²SCAN+rVV10 relaxation of the solid metal in our DFT code (2 atoms): 38 s on 8 vCPUs (AMD EPYC)."]}